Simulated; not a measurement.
{"formula": "CuCoGaO4", "space_group": "Imma", "property": "dielectric response", "method": {"name": "r²SCAN+U (U = 2.3 eV on Co) finite displacements for the vibrations and the Born charges, by forces and Berry phases, and HSE06 perturbation theory for the electronic permittivity, at 0 K, in its magnetic order", "program": "dft", "known_error": "In our tests of this method on magnetic insulators in which HSE06 gave a value, most of them with a U, the electronic permittivity was typically 5% from the measured one (12 crystals, whose mean errors reached 10%), and the static one typically 7% (15, many measured at room temperature, whose mean errors reached 21%)."}, "notes": ["Perturbation theory here doesn't take r²SCAN with spin, so the electronic permittivity is HSE06's, on the same structure.", "The indices and the reflectance, at normal incidence, hold well below the gap and above the vibrations, and the polarisability is by Clausius and Mossotti's relation. A single permittivity is a mean over directions, and the single index and the reflectance follow from the mean electronic permittivity. The principal indices are listed lowest first, and the birefringence is their spread.", "Tensors have x along a and y in the plane of a and b, and a Born tensor is that of the atom at its site's listed position, with a row for each direction of the field. An element's sites are numbered in the structure's order.", "The listed frequencies are harmonic, at Γ and transverse, with each degenerate set given once. Stability away from Γ wasn't calculated.", "The remaining notes are on the crystal's structure and ground state.", "r²SCAN binds monovalent Cu in oxides too weakly against divalent Cu and the metal, by about 0.1 eV for each Cu atom in our test against measurement. So it makes Cu₂O unstable against CuO and Cu, though the real one is stable.", "r²SCAN+U can choose the wrong magnetic order, or give one to a crystal that really has none."], "caution": "Some of these results are doubtful; see the notes after them.", "values": {"static_permittivity": 12.3, "electronic_permittivity": 6.94, "ionic_permittivity": 5.39, "refractive_index": 2.63, "principal_refractive_indices": [2.49, 2.682, 2.726], "birefringence": 0.236, "reflectance_below_the_gap": 0.202, "electronic_polarisability_Å3_per_formula_unit": 11.4, "static_permittivity_tensor": [[13.5, 0, 0], [0, 11.3, 0], [0, 0, 12.1]], "electronic_permittivity_tensor": [[7.19, 0, 0], [0, 6.2, 0], [0, 0, 7.43]], "born_charges_e": [{"site": "Cu", "mean": 2.12, "tensor": [[3.15, 0, 0.46], [0, 1.38, 0], [0.09, 0, 1.82]]}, {"site": "Co", "mean": 2.4, "tensor": [[2.12, 0, 0], [0, 2.69, 0], [0, 0, 2.39]]}, {"site": "Ga", "mean": 3.17, "tensor": [[3.04, 0, 0], [0, 3.34, 1.46], [0, 1.92, 3.14]]}, {"site": "O1", "mean": -1.93, "tensor": [[-2.12, 0, 0], [0, -1.97, -0.09], [0, 0.32, -1.69]]}, {"site": "O2", "mean": -1.92, "tensor": [[-2.04, 0, 0.06], [0, -1.73, 0], [-0.12, 0, -1.99]]}], "infrared_active_frequencies_cm-1": [144, 160, 174, 190, 196, 233, 314, 325, 331, 370, 405, 411, 423, 427, 441, 515, 550, 564, 567, 664], "permittivity_that_each_adds": [0.02, 0.18, 0.03, 0.14, 0.01, 0.05, 0.37, 0.05, 0.01, 0.41, 1.52, 0.89, 0.08, 0.88, 0.32, 0.06, 0.19, 0.12, 0.08, 0.0], "other_optical_frequencies_cm-1": [152, 182, 193, 194, 238, 332, 335, 350, 353, 372, 424, 452, 462, 465, 525, 545, 563, 595, 669], "highest_polar_longitudinal_frequency_cm-1": 664}, "structure": {"cell": {"a": 5.872, "b": 5.873, "c": 8.314}, "sites": [["Cu", "4c", 0.25, 0.25, 0.25], ["Co", "4e", 0, 0.25, 0.6246], ["Ga", "4a", 0, 0, 0], ["O", "8h", 0, 0.0199, 0.2381], ["O", "8i", 0.2257, 0.25, 0.0102]], "relaxed_in": "r²SCAN+U (U = 2.3 eV on Co)", "starting_structure": "a calculated one from the Alexandria database"}, "ground_state": {"method": "r²SCAN+U", "program": "dft", "energy_above_hull_meV_per_atom": 27, "magnetic_order": "antiferromagnetic"}, "notes_on_the_results": {"notes": ["Of the 5.39 that the ions add to the mean permittivity, 1.52 comes from the vibration at 405 cm⁻¹ (kinetic energy 69% O and 28% Cu), 0.89 from that at 411 cm⁻¹ (78% O and 17% Ga) and 0.88 from that at 427 cm⁻¹ (65% O and 32% Cu). The lowest vibration that adds 0.1 or more is at 160 cm⁻¹ (62% Cu, 25% Ga and 12% O), and adds 0.18. The polar vibrations' mean frequency, weighted by what each adds and taken over inverse squares, is 353 cm⁻¹.", "The lowest optical vibration's kinetic energy is 72% Ga and 19% Cu, and the highest one's 100% O.", "Where the gap without exact exchange is narrow or closed, as it is here, HSE06's electronic permittivity can be far off.", "Whether it has a gap depends on its magnetic state, since it is a metal in at least one other that was tried.", "The structure's symmetry forbids piezoelectricity.", "A comparison in PBEsol, with a U of 3.32 eV on Co and 7 eV on Cu, on the crystal relaxed again, gave no result. In PBEsol+U the crystal has no gap, so it screens a steady field completely. That relaxation, and any run in PBEsol with phonons or Berry phases, count in this record's times, but not in its values.", "The remaining notes are on the crystal's structure and ground state.", "One compound that might be among its lowest competing phases, Cu₅Co₁₉O₃₂ (structure by analogy, space group R3m, with 56 atoms in its primitive cell), went uncalculated, so the energy above the hull may be too low.", "The crystal has moments on Cu, which has no U, and in our tests on such compounds the gap in r²SCAN+U was typically a third of HSE06's."]}, "run_times": {"this_property": ["r²SCAN+U finite-difference Γ-point phonons with their ground state (28 atoms, 150 k-points, spin-polarised): 27 min on 16 vCPUs (Intel Xeon).", "r²SCAN+U single point with Berry-phase polarisation, 16 runs (28 atoms, 245 k-points, spin-polarised): 40 s to 4.3 min each on 16 vCPUs, summing to 40 min.", "HSE06 single point (28 atoms, 36 k-points, spin-polarised): 12 min on 16 vCPUs (Intel Xeon).", "HSE06 DFPT permittivity and Born charges with their ground state (28 atoms, 36 k-points, further k-points of its own for the field's response, spin-polarised): 32 min on 32 vCPUs (Intel Xeon).", "PBEsol+U single point, 6 runs (28 atoms, 36 k-points, spin-polarised): 25 to 35 s each on 4 vCPUs (Intel Xeon), summing to 3.0 min.", "PBEsol+U single point (28 atoms, 288 k-points, spin-polarised): 58 s on 16 vCPUs (Intel Xeon).", "PBEsol+U search for the lowest filling of the orbitals (28 atoms, 8 k-points, spin-polarised, light settings): 3.5 min on 4 vCPUs (Intel Xeon).", "PBEsol+U relaxation, 2 runs (28 atoms, spin-polarised): 43 s (72 k-points, 13 steps) and 46 s (150 k-points, 2 steps) on 16 vCPUs (Intel Xeon).", "PBEsol+U single point with band energies, 2 runs (28 atoms, 288 k-points, spin-polarised): 44 s (bands at 14 k-points) and 1.8 min (bands at 171 k-points) on 16 vCPUs (Intel Xeon).", "Together these used 40 vCPU-hours."]}}